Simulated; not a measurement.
{"formula": "TiNbCu2Ge4", "space_group": "P4mm", "property": "relaxed structure and formation energy", "method": {"name": "r²SCAN", "program": "dft", "known_error": "On alloys and other crystals with few anions or none in our tests, it missed measured formation enthalpies by 0.05 eV per atom and volumes by 1.5% on average. Its competing phases and elements may have used any of our builds. Put on one zero, their energies agreed within 0.13 meV per atom in nine of ten, but about one magnetic run in fifty ended in another state."}, "notes": ["A learned potential took the relaxation's first steps, and DFT finished it. No distortion of lower symmetry was looked for, except any that an order of spins or orbitals brings, so the crystal may be unstable against one.", "The hull is built from a list of measured and predicted phases of these elements, in the same method. Most of those were relaxed by a learned potential and then loosely by DFT, which in a few left the potential's cell as it was.", "In our tests the cohesive energies of 22 transition metals missed by 0.4 eV per atom on average, and a compound carries its elements' errors in proportion.", "The states at the Fermi level are averaged over about 0.1 eV.", "A label such as Ge1 counts that element's sites, in the structure's order.", "Our list of phases has no other structure of this formula, so none was compared."], "values": {"formation_energy_eV_per_atom": -0.322, "energy_above_hull_meV_per_atom": 0, "cohesive_energy_eV_per_atom": 4.62, "band_gap_eV": 0.0, "states_at_fermi_level_per_eV_per_atom": 0.2, "unenhanced_sommerfeld_coefficient_mJ_per_K2_per_mol_of_atoms": 0.46, "density_g_per_cm3": 7.73, "volume_Å3_per_atom": 14.99, "magnetic_order": "none", "dimensions_of_bonding": 3, "is_polar": true, "nearest_neighbours_Å": {"Cu–Ge": 2.46, "Ge–Ge": 2.59, "Ti–Ge": 2.69, "Nb–Ge": 2.72}, "neighbours": {"Ti": "8 Ge (4 at 2.69 and 4 at 2.74 Å) and 4 Cu at 2.99 Å [distorted cuboctahedron]", "Nb": "8 Ge (4 at 2.72 and 4 at 2.76 Å) and 4 Cu at 3.07 Å [distorted cuboctahedron]", "Cu": "4 Ge at 2.46 Å, 4 Cu at 2.59 Å, 2 Ti at 2.99 Å and 2 Nb at 3.07 Å [cuboctahedron]", "Ge1": "4 Cu at 2.46 Å and 4 Nb at 2.72 Å", "Ge2": "4 Cu at 2.46 Å and 4 Ti at 2.69 Å", "Ge3": "4 Ge at 2.59 Å, 2 Ti at 2.74 Å and 2 Nb at 2.76 Å"}, "shortest_distances_of_other_pairs_Å": {"Ti–Ti": 3.66, "Nb–Nb": 3.66}, "lowest_mixture_of_other_formulas": [{"formula": "NbCuGe2", "space_group": "P4/nmm", "share_of_atoms": 0.5, "formation_energy_eV_per_atom": -0.281, "structure_is_from": "Alexandria"}, {"formula": "TiCuGe", "space_group": "I4/mmm", "share_of_atoms": 0.375, "formation_energy_eV_per_atom": -0.483, "structure_is_by_analogy": true}, {"formula": "Ge", "share_of_atoms": 0.125}], "energy_above_that_mixture_meV_per_atom": 0}, "structure": {"cell": {"a": 3.664, "c": 8.931}, "sites": [["Ti", "1a", 0, 0, 0], ["Nb", "1b", 0.5, 0.5, 0.4597], ["Cu", "2c", 0.5, 0, 0.736], ["Ge", "1a", 0, 0, 0.5525], ["Ge", "1b", 0.5, 0.5, 0.9197], ["Ge", "2c", 0.5, 0, 0.2285]], "relaxed_in": "r²SCAN", "before_relaxation": {"source": "a calculated one from the Open Quantum Materials Database", "space_group": "P4mm", "cell": {"a": 3.699, "c": 8.963}, "sites": [["Ti", "1a", 0, 0, 0], ["Nb", "1b", 0.5, 0.5, 0.4591], ["Cu", "2c", 0.5, 0, 0.7345], ["Ge", "1a", 0, 0, 0.5482], ["Ge", "1b", 0.5, 0.5, 0.9214], ["Ge", "2c", 0.5, 0, 0.2276]]}}, "notes_on_the_results": {"notes": ["The formation energy is relative to ω-Ti (lower in r²SCAN than its usual form), bcc Nb, fcc Cu and diamond Ge.", "No lower state came from starting with parallel or opposed spins."]}, "run_times": {"relaxation_and_ground_state": ["The learned potential PET-MAD, first guess at the structure, which DFT may not use (8 atoms): 14 s on 4 vCPUs (AMD EPYC).", "r²SCAN single point, 9 runs: from 9 s (8 atoms, 256 k-points, light settings) to 36 s (16 atoms, 128 k-points, spin-polarised, light settings) on 4 vCPUs (AMD EPYC), summing to 3.0 min.", "r²SCAN single point (16 atoms, 128 k-points, spin-polarised, light settings): 20 s on 16 vCPUs (AMD EPYC).", "r²SCAN relaxation (8 atoms, 294 k-points, 5 steps): 19 s on 4 vCPUs (AMD EPYC).", "r²SCAN single point with band energies (8 atoms, 384 k-points, bands at 178 k-points): 25 s on 4 vCPUs (AMD EPYC).", "Together these used 21 vCPU-minutes."]}}